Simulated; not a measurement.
{"formula": "Sc5SiS4", "space_group": "I4/m", "property": "optical response and colour of a metal", "method": {"name": "r²SCAN", "program": "dft", "known_error": "In our tests on 21 metals, its reflectance near 633 nm missed the measured one by 4 percentage points in the median, but by 19 to 28 in copper, TiN and AuAl₂, and in an earlier test by 38 in VN."}, "notes": ["The spectrum is that of independent particles, without local fields or spin–orbit coupling. The free electrons' damping isn't calculated, but taken as 0.1 eV. The transitions between bands are smeared by 0.1 eV, and their lifetimes, which would smooth peaks and dips, are left out.", "A reflectance is a flat surface's at normal incidence, and the colour is that of its mirror reflection in daylight. They and ε are means over polarisations. The film is free-standing and has that mean ε, and the sunlight is AM1.5G. The sphere is far smaller than the wavelength, and a value for a range is a mean over photon energy. The dip is the lowest clear local minimum from 390 to 750 nm, and its place is only rough.", "The lowest plasmon is taken as the first energy at which ε₁ rises through zero with an ε₂ under 2, or under 5 if that zero is sharp. The strongest peak of energy loss can lie far higher. Over 8 eV ε₁ often grazes zero, so the plasmon can be many eV wide, and another zero could have counted. Its energy hasn't been tested against measurement."], "values": {"unscreened_plasma_energy_of_free_electrons_eV": 4.79, "least_unscreened_plasma_energy_over_polarisations_eV": 4.54, "polarisation_of_plasmon_and_onset": "along c", "lowest_plasmon_eV": 18.88, "interband_onset_eV": null, "reflectance_percent": {"450 nm": 33, "550 nm": 32, "633 nm": 26, "650 nm": 24}, "permittivity_at_633_nm": {"ε1": 4.3, "ε2": 5.7}, "dip_in_reflectance": {"wavelength_nm": 710, "reflectance_percent": 20}, "interband_ε2": {"0.5 eV": 19, "0.75 eV": 6.6, "1 eV": 3.4, "1.25 eV": 2.2, "1.5 eV": 2.5, "2 eV": 5.8, "3 eV": 6.9, "5 eV": 5.3}, "colour_CIELAB": {"L*": 63, "a*": -6, "b*": -3, "C*": 7}, "sunlight_absorbed_by_an_opaque_piece_percent": 50, "daylight_through_a_10_nm_film_percent": 48, "width_of_hyperbolic_range_eV": 0.0, "absorption_of_a_small_sphere_in_water_um2_per_um3": {"400 to 700 nm": 19, "700 to 1350 nm": 20}, "mean_interband_ε2_from_800_to_2500_nm": 5.2}, "structure": {"cell": {"a": 8.34, "c": 5.26}, "sites": [["Sc", "2a", 0, 0, 0], ["Sc", "8h", 0.2035, 0.4022, 0], ["Si", "2b", 0, 0, 0.5], ["S", "8h", 0.0995, 0.6981, 0]], "relaxed_in": "r²SCAN", "starting_structure": "a calculated one from the Alexandria database"}, "ground_state": {"method": "r²SCAN", "program": "dft", "energy_above_hull_meV_per_atom": 2, "magnetic_order": "none"}, "notes_on_the_results": {"notes": ["The free electrons' plasma energy is 4.79 eV (4.5 across c and 5.3 along c). The plasmon is given for light polarised along c, where the crystal conducts best. That polarisation's ε₁ first rises through zero at 1.67 eV, but with an ε₂ of 3.7 that is too damped to count as a plasmon. With such a loss a zero counts only if its width is under a fifth of its energy, and this one's width is 0.49 eV. The lowest zero that is sharp, or has little loss, is the plasmon at 18.88 eV. By axis, the lowest plasmons are: 1.62 eV across c and none under 8 eV (a zero at 1.67 eV is too damped) along c.", "Up to 8 eV, the mean ε₂ of the transitions between bands has local peaks of 8.8 at 2.5 eV and 6.8 at 5.9 eV. For light polarised along c, the ε₂ of the transitions between bands is already over 1 at 0.3 eV, the lowest energy that is looked at, so no onset is given. A clear window, in which it stays under 1 just above the plasmon, is looked for only where the plasmon lies under 5 eV.", "At 633 nm, depending on the polarisation, it reflects 27% across c and 23% along c, a contrast of 4 points.", "Between 0.5 and 5 eV, a small sphere of it in water absorbs with its most prominent peak at 1.46 eV, where its cross-section for each volume is 50 μm² per μm³ and ε is −3.3 + 3.1i for the polarisation that absorbs most. The sphere's plasmon needs ε₁ near −3.5 and a small ε₂."]}, "run_times": {"this_property": ["r²SCAN single point with independent-particle optics (10 atoms, 320 k-points, 79 empty bands): 36 min on 4 vCPUs (AMD EPYC)."]}}